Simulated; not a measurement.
{"formula": "W", "space_group": "Im-3m", "property": "relaxed structure and ground state", "method": {"name": "r²SCAN", "program": "dft", "spin_orbit_shift_from": {"band gap": "r²SCAN+SOC"}, "in_general": "The crystal is relaxed with density functional theory in a plane-wave PAW code, using r²SCAN, a meta-GGA functional, with spin. DFT starts from a learned potential's guess (PET-MAD or PET-OMat) where that lies near the starting structure, and from the starting structure too where the guess goes far. A few collinear magnetic orders are tried wherever a moment survives, and the relaxation keeps the starting symmetry unless such an order lowers it. All this is at 0 K, for perfectly ordered crystals, without zero-point energy, spin–orbit coupling, a Hubbard U or long-range dispersion forces."}, "values": {"volume_Å3_per_atom": 15.91, "density_g_per_cm3": 19.19, "formation_energy_eV_per_atom": -0.001, "cohesive_energy_eV_per_atom": 7.97, "band_gap_eV": 0.0, "formation_energy_with_spin_orbit_eV_per_atom": 0.001, "band_gap_with_spin_orbit_eV": 0.0, "magnetic_order": "none"}, "structure": {"cell": {"a": 3.169}, "sites": [["W", "2a", 0, 0, 0]], "relaxed_in": "r²SCAN", "starting_structure": "a measured one from the Crystallography Open Database", "before_relaxation": {"space_group": "Im-3m", "cell": {"a": 3.165}, "sites": [["W", "2a", 0, 0, 0]]}}, "measured": ["Measured at 298 K: a = 3.165 Å (Dubrovinsky and Saxena, Physics and Chemistry of Minerals, 1997; COD 9006486). The relaxed volume is 0.4% larger."], "notes_on_the_results": {"notes": ["Relaxed W: space group Im-3m, 1 atom in the primitive cell, 15.91 Å³ per atom, 19.19 g/cm³", "Neighbours: W has 14 W (8 at 2.74 and 6 at 3.17 Å).", "Formation energy: −0.001 eV per atom, from bcc W (space group Im-3m).", "Magnetism: no moments. No lower state came from starting with parallel spins.", "Band gap (r²SCAN): none, so it is a metal. The density of states at the Fermi level, averaged over about 0.1 eV, is 0.38 per eV per atom.", "In r²SCAN it is a metal with spin–orbit coupling and without it. The coupling lowers the density of states at the Fermi level by 0.02 per eV per atom, to 0.36.", "In r²SCAN the coupling raises the formation energy by 0.002 eV per atom, to 0.001."]}, "run_times": {"this_calculation": ["r²SCAN single point, 3 runs (1 atom): from 1 s (9×9×9 k-mesh, spin-polarised) to 4 s (15×15×15 k-mesh, spin-polarised, light settings) on 4 vCPUs (AMD EPYC), summing to 6 s.", "r²SCAN relaxation, 2 runs (1 atom, 4 steps): 4 s (18×18×18 k-mesh) and 20 s (24×24×24 k-mesh) on 4 vCPUs.", "r²SCAN single point with band energies (1 atom, 14×14×14 k-mesh, bands at 413 k-points): 2 s on 4 vCPUs (AMD EPYC).", "r²SCAN single point with density of states (1 atom, 21×21×21 k-mesh): 2 s on 4 vCPUs (Intel Xeon 6975P-C).", "r²SCAN+SOC single point with density of states (1 atom, 21×21×21 k-mesh): 7 s on 4 vCPUs (AMD EPYC 9R45).", "Together these used 2.7 vCPU-minutes."]}}